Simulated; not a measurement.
{"formula": "ZnMnSe2", "space_group": "P3m1", "property": "Bader charges", "method": {"name": "r²SCAN, with Bader's analysis of the density", "program": "our DFT code", "known_error": "In our tests on over 100 crystals, our DFT code's and VASP's mean charges of an element differed by 0.01 e in the median, and by about 0.3 e at most, in perchlorates, where our DFT code's match a calculation with all the electrons."}, "notes": ["Sites are numbered by element in the order of the structure's list, and are given only where an element's atoms differ by 0.05 e or more.", "A Bader charge is not an oxidation state: in a salt it's usually smaller, and in an alloy it also counts how the atoms share the space.", "Our own script averages the atoms' charges, and gives any maximum of the density on a bond between two like atoms of a non-metal or metalloid to those atoms.", "The remaining notes are on the crystal's structure and ground state.", "r²SCAN can choose the wrong magnetic order, or give one to a crystal that really has none."], "caution": "The crystal's structure or ground state is in some doubt; see the notes after the results.", "values": {"mean_charges_e": {"Zn": 0.84, "Mn": 1.13, "Se": -0.99}, "charges_of_unlike_sites_e": {"Se1": -1.05, "Se2": -0.92}, "mean_basin_volumes_Å3": {"Zn": 14.9, "Mn": 15.1, "Se": 32.8}}, "structure": {"cell": {"a": 4.05, "c": 6.728}, "sites": [["Zn", "1a", 0, 0, 0], ["Mn", "1b", "1/3", "2/3", 0.4983], ["Se", "1a", 0, 0, 0.6341], ["Se", "1b", "1/3", "2/3", 0.1205]], "relaxed_in": "r²SCAN", "starting_structure": "a calculated one from the Alexandria database"}, "ground_state": {"method": "r²SCAN", "program": "our DFT code", "energy_above_hull_meV_per_atom": 15, "magnetic_order": "antiferromagnetic"}, "notes_on_the_results": {"notes": ["The remaining notes are on the crystal's structure and ground state.", "A non-collinear magnetic order, of which none was calculated, is likely to be lower.", "In its magnetic order, a distortion shifts atoms by up to 0.02 Å, which is averaged out in the structure that is given.", "Without a U, the gap in r²SCAN of a compound with moments on an open d shell can be several times too narrow."]}, "run_times": {"this_property": ["Our DFT code, r²SCAN single point with Bader charges (16 atoms, 144 k-points, spin-polarised): 64 s on 16 vCPUs (AMD EPYC)."]}}